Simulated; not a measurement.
{"title": "Electromigration: the electrons' wind on dissolved Fe as it jumps into a vacancy of Al", "method": "Plane-wave PAW DFT, at 570 eV with a Fermi–Dirac smearing of 0.1 eV and no spin–orbit coupling, in a cell of 64 sites at the cold lattice. r²SCAN relaxed this named jump's ends, from shaken starts, and its path, by a nudged elastic band of five images, and searched its start and top for lower electronic states. Other routes through the crystal weren't searched here. On a spline through that band, and with no further relaxation, 21 images (half of them by symmetry) gave self-consistent Hamiltonians on 5×5×5 k-points, which the program projected on s, p and d orbitals on 2×2×2. The highest energy is that of a parabola through the top three. The wind is from our own script, and not from that program. It sets each Hamiltonian into the infinite crystal, solves for the scattered waves at the Fermi level (broadened by 0.06 eV) to all orders, fills them as a current would with one relaxation time for all, in both spins, and sums their work on the atom and its yielding neighbours. Between images it interpolates the Hamiltonians by a cubic, and takes more points of that wherever the force peaks. PBEsol and RPBE take the same path, scaled to each one's own volume of the crystal, and start from the same spin state. In r²SCAN we ran the images again and followed the atom's d shell. A search for lower states, which alone had fewer k-points, gave a further start at the first image and the middle one. Wherever an orbital's filling changed by over 0.2 between two images, or the shell's moment by over 0.5 μB, each one's state started a run at the other, and images were added between them unless both states lasted. The lowest state found is taken at each place, to within 2 meV. Each state has its own cubic, and a switch runs along a straight line between two Hamiltonians. This is a jump in the bulk, whereas atoms in a thin line mostly move along its boundaries and faces.", "our tests": "From cells of 64 sites to ones of 108 or 125, r²SCAN's K changed by 1 to 11% for the own atoms of Al, Cu and Mo, by 9 µΩ·cm (over half of a value near zero) for Rh's, and by 40% for Ni in NiAl. From about 100 sites to twice as many, it changed by 7% for that jump and by 4% for one of Al in CuAl2. Twice as many images changed it by 2% or less for Mn in Cu and Nb in Al3Nb, by 3 and 12 µΩ·cm (17% and nearly all, of values near zero) for Ir in IrAl and Rh in RhSi, and by 6 to 48% for Co in Cu, Rh, Ir, W and Co2Si, whose electronic state seems to switch on the way. A band of 11 images changed it by at most 5% in five crooked jumps, and twice the broadening raised Mo's by 11%. On unrelaxed jumps in PBEsol, a rough second route through the program's own linear response gave the force at the top within about 15% in Cu and Al and 35% in Mo. The single relaxation time is untested, and matters most where electrons and holes nearly cancel.", "lab check": "This method missed its lab check. Against 14 firmly measured effective charges times resistivities, nearly all in noble or simple metals, the main method had the wrong sign in 1 (sodium, whose cold cell distorted), and erred by a factor of 1.7 on average, with a wrong sign counted as tenfold. Against 14 less certain ones it had the wrong sign in 4, and the factor was 3.3. In transition metals its sign was wrong in 3 of 4. Most measurements include the direct force, and laboratories differ severalfold. We found none for Ru, Mo, Rh, Ir, W or a compound.", "host": {"formula": "Al", "structure": "fcc", "space group": "Fm-3m (225)", "a, b and c in r²SCAN, Å": [3.995, 3.995, 3.995]}, "jump": {"sites": "from the Al site to another", "length, Å": 2.83, "in units of a, b and c": [0.0, 0.5, 0.5]}, "result": {"about": "K is the current's work over the whole jump, divided by the jump's length, the charge e and the current density. It's negative where the atom is pushed along the electrons' flow, towards the anode, and K over the metal's resistivity is the wind's part of this jump's effective charge Z*. The field's direct force isn't in it. An element's measured Z* combines all the jumps that carry it through the crystal, and a solute's also has the flow of vacancies around it.", "the wind's coefficient K, in µΩ·cm, for a current along the jump": {"r²SCAN": -489, "PBEsol": -730, "RPBE": -631}, "K with the Fermi level 0.05 eV lower and higher, in r²SCAN": [-489, -492], "direction": "As calculated, with the current along the jump, the wind pushes it along the electrons' flow in each method, and their range is 39% of their mean. This record's doubts may reach the sign too.", "the size of its mean force at 10 MA/cm², in r²SCAN, eV/µm": 0.49, "the highest energy over the start, with no current, eV": {"r²SCAN": 1.15, "PBEsol": 1.31, "RPBE": 1.11}, "rates": {"about": "The common logarithm of (kT/h) exp(−E/kT), per second, for this jump once the vacancy is there, with the highest energy as E. The prefactor is assumed, so it may be a power of ten or two off. In our tests, larger cells changed such barriers by up to 7%, or by up to about 2.5 powers of ten at 105 °C.", "105 °C": {"r²SCAN": -2.4, "PBEsol": -4.6, "RPBE": -1.9}, "400 °C": {"r²SCAN": 4.5, "PBEsol": 3.3, "RPBE": 4.8}}}, "along the path, in r²SCAN": {"the atom's progress along the jump at each image, Å": [-0.11, -0.01, 0.1, 0.23, 0.37, 0.54, 0.72, 0.89, 1.07, 1.24, 1.41, 1.58, 1.76, 1.93, 2.11, 2.28, 2.45, 2.6, 2.72, 2.83, 2.93], "energy at each image, eV": [0.0, 0.03, 0.1, 0.22, 0.38, 0.58, 0.79, 0.96, 1.08, 1.13, 1.15, 1.13, 1.08, 0.96, 0.79, 0.58, 0.38, 0.22, 0.1, 0.03, 0.0], "K in each stretch between images, µΩ·cm": [-589, -548, -518, -498, -486, -477, -446, -375, -364, -364, -366, -366, -375, -444, -479, -486, -496, -521, -548, -589], "its nearest atoms in r²SCAN, Å": {"at the start": ["3 Al at 2.71", "2 Al at 2.72", "4 Al at 2.74", "1 Al at 2.78", "1 Al at 2.79"], "at the top": ["4 Al at 2.51", "2 Al at 2.96", "2 Al at 2.97"]}, "its moment at each image, μB": [2.4, 2.5, 2.5, 2.6, 2.6, 2.7, 2.7, 2.7, 2.7, 2.7, 2.7, 2.7, 2.7, 2.7, 2.7, 2.7, 2.6, 2.6, 2.5, 2.5, 2.4], "the whole defect's resistivity, µΩ·cm per at.%": {"by our script, with Ziman's formula, along the jump": {"at the start": 5.96, "at the middle image": 4.17}, "at the start, as a mean over directions": {"by that formula": 6.26, "by the program's own solver, in r²SCAN": 5.88}}}, "the states of the atom's d shell": {"our tests": "Our tests above were made without following the states. With that, about 30% more images changed r²SCAN's K by at most 2 µΩ·cm (4%) for Co in Cu, Rh, Ir and W. A state that no start or search reaches would still be missed.", "r²SCAN": {"self-consistent runs": 13, "switches in the path's first half": "none"}}, "doubts": ["Some of these results are doubtful; see the notes after them."], "series": ["The electrons' wind on dissolved Fe in conductors for wiring", "The electrons' wind on atoms that jump 2.83 Å into a vacancy of Al"], "structures, in r²SCAN": {"crystal": {"primitive vectors, Å": [[0.0, 1.9977, 1.9977], [1.9977, 0.0, 1.9977], [1.9977, 1.9977, 0.0]], "atoms, Å": ["Al 0 0 0"], "supercell, in primitive vectors": [[4, 0, 0], [0, 4, 0], [0, 0, 4]]}, "the jump's two sites, Å": [[0.0, 0.0, 0.0], [0.0, 1.9977, 1.9977]], "the atom and its nearest at the start, from its first site": ["Fe 0 -0.077 -0.073", "Al -1.947 -1.959 -0.004", "Al 0.001 -1.988 -1.991", "Al 1.948 -1.959 -0.008", "Al 1.949 -0.006 -1.965", "Al -1.953 -0.009 -1.966", "Al -1.845 1.939 0.05", "Al 1.845 1.943 0.047", "Al -1.848 0.046 1.95", "Al 1.851 0.047 1.949", "Al -0.001 -1.977 1.955", "Al 0.001 1.953 -1.98", "Al -0.002 -4.017 -0.001", "Al 0.001 -0.002 -4.021", "Al -3.979 0.004 0.007", "Al 3.983 0.004 0.004", "Al -0.001 0.022 4.008", "Al 0.003 4.004 0.022"], "the atom and its nearest at the top, from its first site": ["Fe 0 0.999 0.999", "Al 2.097 0.02 1.976", "Al -2.097 1.977 0.022", "Al 2.096 1.982 0.021", "Al -2.096 0.016 1.976", "Al 0.001 1.88 -1.826", "Al -0.001 0.118 3.824", "Al -0.002 -1.833 1.881", "Al 0.002 3.83 0.117", "Al 2 -0.023 -1.96", "Al -2 2.021 3.958", "Al 2.001 -1.962 -0.026", "Al -2.004 -1.963 -0.023", "Al 2.004 3.96 2.021", "Al -2.001 3.96 2.023", "Al -2.008 -0.026 -1.965", "Al 2.008 2.023 3.963", "Al -0.001 3.978 3.976", "Al 0.001 -1.98 -1.979"]}, "notes_on_the_results": {"doubts": ["The functionals differ widely here. A magnetic defect's scattering depends on how near each puts its spin-split levels to the Fermi level, so the first one's value is no surer than the others'."]}, "run_times": ["r²SCAN relaxation of the perfect crystal (1 atoms): 3 s on 8 vCPUs (AMD EPYC).", "r²SCAN relaxations and nudged elastic band in the DFT code (63 atoms): 2,211 s on 16 vCPUs (Intel Xeon 6975P-C).", "r²SCAN single points along a jump, with their models in local orbitals, in the DFT code (63 atoms): 3,490 s on 16 vCPUs (Intel Xeon 6975P-C).", "r²SCAN single points along a jump, with their models in local orbitals, in the DFT code (63 atoms): 575 s on one H100.", "PBEsol stresses of the perfect crystal, for its volume, in the DFT code (1 atoms): 5 s on 8 vCPUs (AMD EPYC).", "PBEsol single points along a jump, with their models in local orbitals, in the DFT code (63 atoms): 1,697 s on 16 vCPUs (Intel Xeon 6975P-C).", "RPBE stresses of the perfect crystal, for its volume, in the DFT code (1 atoms): 6 s on 8 vCPUs (AMD EPYC).", "RPBE single points along a jump, with their models in local orbitals, in the DFT code (63 atoms): 2,821 s on 16 vCPUs (AMD EPYC 9755).", "r²SCAN residual resistivity in the DFT code (63 atoms): 256 s on 16 vCPUs (Intel Xeon 6975P-C)."]}